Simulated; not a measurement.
{"subject": "Diffusion of one Mn adatom at an A step (with a square microfacet) of Hf(0001)", "series": ["Adatoms at an A step (with a square microfacet) of Hf(0001), in which the adatom changes", "Mn adatoms at an A step (with a square microfacet) of metals' close-packed faces, in which the substrate's metal changes"], "substrate": "The cell has Hf₁₀₈ and one adatom, in 9.48 × 22.45 Å at 90°, and is 25.9 Å high. It was cut from the hcp crystal (a = 3.160 Å in PBEsol, and r²SCAN+rVV10's c/a of 1.577), with close-packed rows along x, and its lowest 54 atoms are held. The slab is the vicinal (1 0 -1 8) face, whose straight steps have no kinks and lie only four or five rows apart. The clean slab was relaxed in each semilocal method, also from one random shake, which found nothing lower by over 0.02 eV. No other reconstruction was tried, whatever the real face does.", "method": {"PBEsol": "Plane-wave PAW in the DFT code, with a cutoff of 420 eV (the middle of a smooth one), 4 × 2 k-points shifted off Γ, Gaussian smearing of 0.15 eV extrapolated to zero, and a dipole correction. Spin is collinear, with a free moment. Each site and saddle is converged to 0.03 eV/Å on DFT's own forces, and each saddle's DFT curvature along its path is negative or nearly zero, unless a doubt says otherwise. Forces had an SCF tolerance of 1e-6 eV an atom, which is looser than the default. Each energy had the default, and the program's search for lower electronic states. In a magnetic slab that search keeps the order of the slab's moments.", "r²SCAN+rVV10": "Converged in the same way at its own lattice constant (+0.8%), with a cutoff of 510 eV. PBEsol's points didn't give its barriers, so it had a search of its own, from those paths.", "RPBE": "Converged in the same way at its own lattice constant (+2.3%), with a cutoff of 420 eV. PBEsol's points didn't give its barriers, so it had a search of its own, from those paths.", "search": "The learned potential PET-OMat-S v1.0.0, corrected to this case's 83 PBEsol points, proposed the structures. From 21 unlike places it found 5 sites and traced 5 paths between sites, and 1 exchange with one surface atom, of which DFT followed the lowest if it came within about 0.6 eV of the hops. Every energy here is DFT's, but which sites a saddle joins, and the stability of each point in other directions, rest on that corrected potential.", "left_out": "The energies have no zero-point or thermal part, and no spin–orbit coupling. The cell is neutral, and the surface has no defects but those named."}, "known_errors": ["Against 5 measured barriers along steps, r²SCAN+rVV10's median error is 35% (0.27 eV), and against 10 measured Ehrlich–Schwoebel barriers it is 0.15 eV (120% of their mean size), with 0.68 eV the worst. PBEsol's are 39% and 136%, and RPBE's 30% and 98%. Always guessing the median measured value would err by 18% and 0.05 eV (44%), so both miss our marks. It was noticed afterwards that one measured descent probably counts from a trap at the step's brink. Counted so, r²SCAN+rVV10's median error falls to 0.10 eV (85%), which still misses. Real steps have kinks, at which descent can be easier. On flat faces, mostly of metals, r²SCAN+rVV10's barriers have a median error of 26% against 87 measurements, which misses our mark of 20%.", "Against 26 measured adsorption energies of metal atoms, nearly all on metals, r²SCAN+rVV10's median error is 26% (0.53 eV; always guessing the measured median gives 15%), and it binds too strongly in 21. That misses our mark of 10%.", "A harder search from other starts, begun on another potential, was made for 7 random cases of this sort (1 slower one had not ended, and may do worse). It changed none of 27 barriers by over 0.03 eV, and 1 more had a value in only one of the searches. Rearranged structures are only met by chance, and it met one over 0.1 eV below the usual search's lowest in none of those cases.", "In 4 random cases at steps, one more layer with a finer k-mesh and more vacuum changed barriers by a mean of 0.02 eV (4% of their mean size) and at most 0.05 eV, and adsorption energies by a mean of 0.01 eV (1% or less of their mean size) and at most 0.01 eV. It changed one case's Ehrlich–Schwoebel barriers by more, from +0.09 to -0.06 eV by a hop, and from -0.07 to -0.16 by exchange. Wider terraces weren't tried. "], "meanings": "An adsorption energy is from the clean slab and the free atom, and is negative where the atom binds. The terrace's hop runs along the step, between the first and second rows behind the edge's own. A barrier for descending counts from the lowest site at the brink, or from the terrace's if the brink has none. An Ehrlich–Schwoebel barrier is the descent's saddle less that of the terrace's hop. In an exchange the adatom takes the place of an atom of the edge, and pushes it out to the step's foot. Exchange on the terrace and along the foot isn't covered, though on some (100) faces it is the terrace's easier move.", "doubts": ["Some of these results are doubtful; see the notes after them."], "energies_eV": {"barrier for hopping on the terrace": {"PBEsol": 0.077, "r²SCAN+rVV10": 0.067, "RPBE": 0.054}, "barrier for hopping along the step's foot": {"PBEsol": 0.658, "r²SCAN+rVV10": 0.433, "RPBE": 0.424}, "barrier for descending by a hop": {"r²SCAN+rVV10": 1.04, "RPBE": 0.897}, "Ehrlich–Schwoebel barrier, by a hop": {"r²SCAN+rVV10": 0.95, "RPBE": 0.861}, "barrier for descending by exchange": {"r²SCAN+rVV10": 1.05, "RPBE": 0.868}, "Ehrlich–Schwoebel barrier, by exchange": {"r²SCAN+rVV10": 0.961, "RPBE": 0.832}, "energy at the step's foot, from the terrace": {"PBEsol": -0.879, "RPBE": -0.552}, "adsorption energy at the step's foot": {"PBEsol": -4.185, "r²SCAN+rVV10": -3.724, "RPBE": -3.167}}, "agreement_between_methods": ["The barrier for hopping along the step's foot spans 0.234 eV among these 3 methods, or 46% of their mean size.", "The adsorption energy at the step's foot spans 1.018 eV among these 3 methods, or 28% of their mean size.", "Of descent by a hop and descent by exchange, descent by exchange is lower in RPBE, while the two lie within 0.02 eV in PBEsol and r²SCAN+rVV10.", "They agree on the sign of each energy that more than one of them gives."], "rates_per_second": {"about": "At 25, 100, 250 and 400 °C, for crossing one copy of that saddle from the site that its barrier counts from, by transition-state theory with no tunnelling or recrossing. Every method takes PBEsol's prefactors, which treat the adatom alone, on a held slab, as a quantum harmonic oscillator. The prefactors haven't been checked against measurements, and an error of 0.1 eV in a barrier changes a rate 49-fold at 25 °C and 5.6-fold at 400 °C.", "hopping on the terrace": {"prefactor": "1.6e12, 1.6e12, 1.6e12, 1.6e12 (from vibrations of 1.9, 2.6 and 4.2 THz at the site, and 2.9 and 4.4 THz across the saddle)", "note": "The barrier is under 3 kT from 25 °C in PBEsol, r²SCAN+rVV10 and RPBE. The motion is then no longer by separate hops, and the rate is only a scale.", "PBEsol": "8.0e10, 1.5e11, 2.9e11, 4.2e11", "r²SCAN+rVV10": "1.2e11, 2.0e11, 3.6e11, 5.0e11", "RPBE": "1.9e11, 3.0e11, 4.8e11, 6.3e11", "fastest_over_slowest": "2.4, 2, 1.7, 1.5"}, "hopping along the step's foot": {"prefactor": "1.2e13, 1.2e13, 1.2e13, 1.2e13 (from vibrations of 4.8, 5.2 and 5.5 THz at the site, and 2.8 and 4.4 THz across the saddle)", "PBEsol": "9.1e1, 1.5e4, 5.3e6, 1.4e8", "r²SCAN+rVV10": "5.8e5, 1.7e7, 7.8e8, 6.6e9", "RPBE": "8.2e5, 2.2e7, 9.5e8, 7.7e9", "fastest_over_slowest": "9.0e3, 1.4e3, 1.8e2, 56"}, "descending by a hop": {"prefactor": "1.6e12, 1.6e12, 1.6e12, 1.6e12 (assumed to be that for hopping on the terrace, so these rates may be tenfold off or more)", "PBEsol": "4.6e5, 9.4e6, 3.0e8, 2.0e9", "r²SCAN+rVV10": "4.2e-6, 1.4e-2, 1.5e2, 2.6e4", "RPBE": "1.1e-3, 1.2e0, 3.6e3, 3.1e5", "fastest_over_slowest": "1.1e11, 6.6e8, 2.0e6, 7.7e4"}, "descending by exchange": {"prefactor": "1.6e12, 1.6e12, 1.6e12, 1.6e12 (assumed to be that for hopping on the terrace, so these rates may be tenfold off or more)", "PBEsol": "4.6e5, 9.4e6, 3.0e8, 2.0e9", "r²SCAN+rVV10": "2.8e-6, 1.0e-2, 1.2e2, 2.2e4", "RPBE": "3.4e-3, 3.0e0, 6.9e3, 5.1e5", "fastest_over_slowest": "1.6e11, 9.0e8, 2.4e6, 9.2e4"}}, "sites_and_saddles_in_PBEsol": {"terrace site": {"nearest_neighbours_A": "2 Hf at 2.65, 1 Hf at 2.79", "distance_beyond_the_edge's_row_A": -4.6, "height_over_the_edge's_row_A": 2.04, "most_displaced_atom_of_the_slab": "Hf, by 0.09 Å", "adatom's_Hirshfeld_moment_muB": 3.67, "cell's_moment_muB": 2.66, "change_in_the_work_function_eV": -0.1, "atoms_around_the_adatom_A": "Mn 0.00 0.00 0.00; Hf 1.57 -0.28 -2.11; Hf -1.57 -0.28 -2.11; Hf 0.00 2.37 -1.47; Hf 0.00 -2.93 -2.54; Hf -3.13 2.41 -1.45; Hf 3.13 2.41 -1.45"}, "saddle on the terrace": {"energy_over_the_terrace_site_eV": 0.077, "nearest_neighbours_A": "1 Hf at 2.62, 1 Hf at 2.66, 1 Hf at 3.08", "distance_beyond_the_edge's_row_A": -3.86, "height_over_the_edge's_row_A": 2.05, "most_displaced_atom_of_the_slab": "Hf, by 0.13 Å", "adatom's_Hirshfeld_moment_muB": 3.89, "cell's_moment_muB": 2.97, "change_in_the_work_function_eV": -0.11, "adatom's_rough_share_of_the_motion_along_the_path": 0.93, "atoms_around_the_adatom_A": "Mn 0.00 0.00 0.00; Hf -0.59 -1.01 -2.35; Hf 1.03 1.74 -1.74; Hf -2.06 1.64 -1.60; Hf 2.51 -1.01 -2.15; Hf -0.56 4.20 -1.11"}, "site at the brink": {"energy_over_the_terrace_site_eV": 0.005, "nearest_neighbours_A": "1 Hf at 2.52, 1 Hf at 2.63, 1 Hf at 2.73", "distance_beyond_the_edge's_row_A": -1.51, "height_over_the_edge's_row_A": 1.93, "most_displaced_atom_of_the_slab": "Hf, by 0.11 Å", "adatom's_Hirshfeld_moment_muB": 3.37, "cell's_moment_muB": 2.25, "change_in_the_work_function_eV": -0.04, "atoms_around_the_adatom_A": "Mn 0.00 0.00 0.00; Hf 0.14 1.96 -1.58; Hf -1.43 -0.64 -2.11; Hf 1.70 -0.63 -2.04; Hf -2.96 1.83 -1.47; Hf 3.29 1.85 -1.49"}, "saddle of the descent by a hop": {"energy_over_the_terrace_site_eV": 0.391, "nearest_neighbours_A": "1 Hf at 2.27, 1 Hf at 2.37, 1 Hf at 2.61", "distance_beyond_the_edge's_row_A": -0.99, "height_over_the_edge's_row_A": 1.28, "most_displaced_atom_of_the_slab": "Hf, by 0.59 Å", "adatom's_Hirshfeld_moment_muB": 0.0, "change_in_the_work_function_eV": -0.02, "adatom's_rough_share_of_the_motion_along_the_path": 0.32, "atoms_around_the_adatom_A": "Mn 0.00 0.00 0.00; Hf -0.94 1.83 -0.97; Hf 0.86 -1.46 -1.65; Hf 2.16 1.18 -0.86; Hf -2.12 -1.02 -1.43; Hf 0.63 1.00 -3.45"}, "site at the step's foot": {"energy_over_the_terrace_site_eV": -0.879, "nearest_neighbours_A": "1 Hf at 2.41, 1 Hf at 2.42, 1 Hf at 2.46, 1 Hf at 2.47", "distance_beyond_the_edge's_row_A": 1.93, "height_over_the_edge's_row_A": -0.56, "most_displaced_atom_of_the_slab": "Hf, by 0.14 Å", "adatom's_Hirshfeld_moment_muB": 0.0, "change_in_the_work_function_eV": 0.04, "atoms_around_the_adatom_A": "Mn 0.00 0.00 0.00; Hf 1.59 0.45 -1.76; Hf -1.60 0.45 -1.75; Hf 1.55 -1.90 0.19; Hf -1.56 -1.90 0.20; Hf 0.00 -2.14 -2.28; Hf 0.00 3.04 -1.13"}, "saddle along the step's foot": {"energy_over_the_terrace_site_eV": -0.221, "nearest_neighbours_A": "1 Hf at 2.50, 2 Hf at 2.86", "distance_beyond_the_edge's_row_A": 3.32, "height_over_the_edge's_row_A": -0.4, "most_displaced_atom_of_the_slab": "Hf, by 0.19 Å", "adatom's_Hirshfeld_moment_muB": 3.62, "cell's_moment_muB": 2.45, "change_in_the_work_function_eV": -0.02, "adatom's_rough_share_of_the_motion_along_the_path": 0.89, "atoms_around_the_adatom_A": "Mn 0.00 0.00 0.00; Hf 0.00 -0.90 -2.33; Hf 1.54 1.78 -1.62; Hf -1.55 1.78 -1.62; Hf 0.00 -3.14 -0.40; Hf 3.10 -0.88 -2.14; Hf -3.11 -0.89 -2.14"}}, "clean_surface": {"work_function_eV": {"PBEsol": 4.02, "r²SCAN+rVV10": 4.0, "RPBE": 3.8}, "largest_Hirshfeld_moment_of_an_atom_muB": {"PBEsol": 0.0, "r²SCAN+rVV10": 0.83, "RPBE": 0.3}}, "free_atom": {"moment_muB": {"PBEsol": 5.0, "r²SCAN+rVV10": 5.0, "RPBE": 5.0}}, "notes_on_the_results": {"doubts": ["The search in r²SCAN+rVV10 ended with a site or path that DFT hadn't converged and that might change a barrier.", "The separate search in r²SCAN+rVV10 gave a lower barrier for hopping along the step's foot. Its saddle isn't quite PBEsol's, so the difference may be a missed path's, and not the functional's.", "For the clean slab, the program warned in r²SCAN+rVV10 that a lower magnetic order may exist.", "For the saddle of the descent by a hop and saddle along the step's foot, the program warned in RPBE that a lower magnetic order may exist.", "The methods give the adatom unlike spins at its lowest site, with 0.0 μB in PBEsol, 4.1 μB in r²SCAN+rVV10 and 3.8 μB in RPBE.", "The clean slab is magnetic in r²SCAN+rVV10 (up to 0.83 μB on an atom) and RPBE (up to 0.30 μB on an atom), but not in PBEsol. That magnetism may be an error of the functional, which its values then carry."]}, "run_times": ["r²SCAN+rVV10 relaxation of a bulk metal in the DFT code (2 atoms): 16 s on 8 vCPUs (AMD EPYC).", "r²SCAN+rVV10 relaxation of a clean slab (108 atoms): 585 s on one H100.", "PBEsol relaxation of a bulk metal in the DFT code (2 atoms): 10 s on 8 vCPUs (AMD EPYC).", "PBEsol relaxation of a clean slab, 2 runs (108 atoms): 28 to 57 s each on one H100.", "search for sites and paths on the learned potential PET-OMat-S v1.0.0 (109 atoms): 214 s on 8 vCPUs (Intel Xeon).", "PBEsol single points that steer the search in the DFT code, 9 runs (109 atoms): 23 to 45 s each on one H100.", "search for sites and paths on the learned potential PET-OMat-S v1.0.0, corrected to the DFT points so far, 19 runs (109 atoms): 357 to 855 s each on 8 vCPUs (AMD EPYC, Intel Xeon).", "PBEsol points that settle a minimum, and its search for lower states, in the DFT code, 6 runs (109 atoms): 127 to 324 s each on one H100.", "PBEsol points that settle a saddle, and its search for lower states, in the DFT code, 3 runs (109 atoms): 102 to 137 s each on one H100.", "PBEsol single point of a clean slab, with the search for lower states, in the DFT code (108 atoms): 55 s on one H100.", "PBEsol states of a free atom in the DFT code (1 atoms): 10 s on 8 vCPUs (AMD EPYC).", "PBEsol single points for the adatom's vibrations in the DFT code, 4 runs (109 atoms): 47 to 93 s each on one H100.", "r²SCAN+rVV10 single point of a clean slab, with the search for lower states, in the DFT code (108 atoms): 165 s on one H100.", "r²SCAN+rVV10 states of a free atom in the DFT code (1 atoms): 39 s on 8 vCPUs (AMD EPYC).", "r²SCAN+rVV10 points that settle a saddle, and its search for lower states, in the DFT code, 7 runs (109 atoms): 230 to 1,385 s each on one H100.", "r²SCAN+rVV10 points that settle a minimum, and its search for lower states, in the DFT code, 8 runs (109 atoms): 426 to 680 s each on one H100.", "r²SCAN+rVV10 single points that steer the search in the DFT code, 7 runs (109 atoms): 101 to 252 s each on one H100.", "RPBE relaxation of a bulk metal in the DFT code (2 atoms): 22 s on 8 vCPUs (AMD EPYC).", "RPBE relaxation of a clean slab, 2 runs (108 atoms): 113 to 248 s each on one H100.", "RPBE single point of a clean slab, with the search for lower states, in the DFT code (108 atoms): 318 s on one H100.", "RPBE states of a free atom in the DFT code (1 atoms): 13 s on 8 vCPUs (AMD EPYC).", "RPBE points that settle a saddle, and its search for lower states, in the DFT code, 7 runs (109 atoms): 255 to 819 s each on one H100.", "RPBE points that settle a minimum, and its search for lower states, in the DFT code, 8 runs (109 atoms): 161 to 580 s each on one H100.", "RPBE single points that steer the search in the DFT code, 6 runs (109 atoms): 88 to 230 s each on one H100."]}